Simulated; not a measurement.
{"formula": "PdAu5Zn2", "space_group": "Pbam", "property": "Bader charges", "method": {"name": "r²SCAN, with Bader's analysis of the density", "program": "our DFT code", "known_error": "In our tests on over 100 crystals, our DFT code's and VASP's mean charges of an element differed by 0.01 e in the median, and by about 0.3 e at most, in perchlorates, where our DFT code's match a calculation with all the electrons."}, "notes": ["A Bader charge is not an oxidation state: in a salt it's usually smaller, and in an alloy it also counts how the atoms share the space.", "Our own script averages the atoms' charges, and gives any maximum of the density on a bond between two like atoms of a non-metal or metalloid to those atoms.", "Electrons between the atoms, as in an electride, count as an atom's unless the density has a maximum there.", "The values leave out spin–orbit coupling."], "values": {"mean_charges_e": {"Pd": -0.12, "Au": -0.25, "Zn": 0.68}, "mean_basin_volumes_Å3": {"Pd": 15.8, "Au": 18.2, "Zn": 11.5}}, "structure": {"cell": {"a": 5.713, "b": 11.329, "c": 4.015}, "sites": [["Pd", "2a", 0, 0, 0], ["Au", "2c", 0, 0.5, 0], ["Au", "4g", 0.0027, 0.25, 0], ["Au", "4h", 0.2493, 0.1246, 0.5], ["Zn", "4h", 0.2344, 0.8816, 0.5]], "relaxed_in": "r²SCAN", "starting_structure": "a calculated one from the Alexandria database"}, "ground_state": {"method": "r²SCAN", "program": "our DFT code", "energy_above_hull_meV_per_atom": 14, "magnetic_order": "none"}, "run_times": {"this_property": ["Our DFT code, r²SCAN single point with Bader charges (16 atoms, 324 k-points): 14 s on 16 vCPUs (AMD EPYC)."]}}